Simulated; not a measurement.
{"formula": "SrGeO3", "space_group": "Pm-3m", "property": "the elastic constants, and the bulk, shear and Young's moduli", "method": {"name": "small strains, starting from the crystal as relaxed in optB88-vdW", "program": "VASP 6.6.1", "run_in": "optB88-vdW", "as_run": ["VASP strained the relaxed crystal, in optB88-vdW."], "in_general": "The cell is strained slightly along each independent direction, its atoms are relaxed, and the elastic constants are read from the stresses, in the ground state's own method and magnetic order. The moduli are Hill's means for a dense polycrystal at 0 K. They say how a perfect crystal gives at first, and nothing of when it yields or breaks. Our DFT code, VASP or ABINIT gives the forces and stresses, and our own scripts fit the constants to them. Outside our DFT code they also relax the atoms, and they correct VASP's stress for its cutoff."}, "notes": ["VASP strained the relaxed crystal, in optB88-vdW."], "values": {"bulk_modulus_in_GPa": 168, "shear_modulus_in_GPa": 123, "Young's_modulus_in_GPa": 296}, "structure": {"cell": {"a": 3.839}, "sites": [["Sr", "1a", 0, 0, 0], ["Ge", "1b", 0.5, 0.5, 0.5], ["O", "3c", 0, 0.5, 0.5]], "relaxed_in": "optB88-vdW", "starting_structure": "a measured one from the Crystallography Open Database"}, "notes_on_the_results": {"notes": ["Elastic constants in GPa (atoms relaxed under strains of about 2%): C₁₁ = 295, C₁₂ = 104, C₄₄ = 145.", "A polycrystal, by Hill's mean: bulk modulus 168 GPa, shear modulus 123 GPa, Young's modulus 296 GPa, Poisson's ratio 0.21."]}, "run_times": {"this_calculation": ["The learned potential PET-OMat, finite-difference Hessian to precondition DFT's relaxation, 2 runs (5 atoms): 1 s each on 4 vCPUs (AMD EPYC).", "VASP, optB88-vdW relaxation in a fixed cell for the elastic constants, 2 runs (5 atoms, 18×18×18 k-mesh, 1 step): 4.0 to 4.2 min each on 16 vCPUs (AMD EPYC).", "Together these used 2.2 vCPU-hours."]}}